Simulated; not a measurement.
{"formula": "LaRh5SnP2", "space_group": "P4/mmm", "property": "electric field gradients and quadrupole couplings", "method": {"name": "r²SCAN", "program": "dft", "known_error": "In our tests on 74 crystals, 83 quadrupole couplings of various elements lay typically 10% from the measured ones, and within 25% four times in five, though small ones can be far off."}, "notes": ["The gradients are for atoms at rest. Vzz is the tensor's principal value of largest size. A coupling is the size of eQVzz/h, for the isotope's tabulated quadrupole moment Q (Stone, IAEA, INDC(NDS)-0833, 2021). A site's number counts its element's sites in the structure's order.", "Spin–orbit coupling is left out, which can move the gradients at and beside Sn. In our tests it moved some heavy elements' by next to nothing, and Bi's in Bi₂Se₃ by over half."], "caution": "Some of these results are doubtful; see the notes after them.", "structure": {"cell": {"a": 4.066, "c": 10}, "sites": [["La", "1a", 0, 0, 0], ["Rh", "1c", 0.5, 0.5, 0], ["Rh", "4i", 0, 0.5, 0.3267], ["Sn", "1b", 0, 0, 0.5], ["P", "2h", 0.5, 0.5, 0.2271]], "relaxed_in": "r²SCAN", "starting_structure": "a calculated one from the Alexandria database"}, "values": {"sites": {"La": {"Vzz_1e21_V_per_m2": 5.2, "asymmetry": 0.0, "Vzz_axis": "along c", "isotope": "139La", "quadrupole_coupling_size_MHz": 25.9, "highest_NQR_line_MHz": 5.55}, "Rh1": {"Vzz_1e21_V_per_m2": -25.0, "asymmetry": 0.0}, "Rh2": {"Vzz_1e21_V_per_m2": 6.05, "asymmetry": 0.03}, "Sn": {"Vzz_1e21_V_per_m2": -6.8, "asymmetry": 0.0}, "P": {"Vzz_1e21_V_per_m2": -3.47, "asymmetry": 0.0}}}, "ground_state": {"method": "r²SCAN", "program": "dft", "energy_above_hull_meV_per_atom": 71, "magnetic_order": "none"}, "notes_on_the_results": {"notes": ["At Rh1, Rh2, Sn and P, a coarser mesh of k-points may change the gradient by up to a quarter, or by 0.04 × 10²¹ V/m² where it is small."]}, "run_times": {"this_property": ["r²SCAN single point with electric field gradients (9 atoms, 2,352 k-points): 19 s on 16 vCPUs (Intel Xeon).", "r²SCAN single point with electric field gradients (9 atoms, 1,152 k-points): 47 s on 4 vCPUs (Intel Xeon).", "Together these used 8.2 vCPU-minutes."]}}